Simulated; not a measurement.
{"formula": "Mg2Mn3O8", "space_group": "C2/m", "property": "magnetic ground state among collinear orders", "method": {"name": "r²SCAN+U (U = 1.7 eV on Mn)", "program": "dft", "known_error": "On oxides and halides with a U in our tests, it told rightly whether a magnet has a net moment or is an antiferromagnet in 158 of 184, missed measured ordered moments by 0.3 μB on average, and gave an order to 10 of 11 that really have none. Its competing phases and elements may have used one too. Put on one zero, their energies agreed within 0.13 meV per atom in nine of ten, but about one magnetic run in fifty ended in another state."}, "notes": ["The moments are spins alone, and a site's is that within a sphere whose radius is about 0.4 of its atom's shortest bond.", "A label such as Mn1 counts that element's sites, in the structure's order.", "In our tests on oxides, the gap in r²SCAN with a U missed measured ones by 0.5 eV on average, and was about as often too wide as too narrow."], "caution": "Some of these results are doubtful; see the notes after them.", "structure": {"cell": {"a": 10.092, "b": 5.678, "c": 4.829, "beta": 107.95}, "sites": [["Mg", "4i", 0.279, 0, 0.8577], ["Mn", "2a", 0, 0, 0], ["Mn", "4h", 0, 0.2604, 0.5], ["O", "4i", 0.1036, 0, 0.4016], ["O", "4i", 0.3932, 0, 0.5777], ["O", "8j", 0.1133, 0.2268, 0.8921]], "relaxed_in": "r²SCAN+U (U = 1.7 eV on Mn)", "starting_structure": "a calculated one from the Materials Project"}, "values": {"magnetic_order": "antiferromagnetic", "kind_of_order_is_decided_in_this_method": true, "net_moment_μB_per_formula_unit": 0.0, "site_moments_μB": {"Mn1": [2.63, -2.63], "Mn2": [2.54, -2.54], "O1": [0.03, -0.03]}, "list_of_orders": [{"order": "the ground state's order (spins opposed in all of the Mn2–Mn2 pairs at 2.74 Å, none of the Mn1–Mn2 pairs at 2.83 Å and half of the Mn2–Mn2 pairs at 5.04 Å)", "energy_meV_per_magnetic_atom": -2.2}, {"order": "parallel spins", "energy_meV_per_magnetic_atom": 0}, {"order": "spins opposed in none of the Mn2–Mn2 pairs at 2.74 Å, none of the Mn1–Mn2 pairs at 2.83 Å and all of the Mn2–Mn2 pairs at 5.04 Å", "energy_meV_per_magnetic_atom": 0.2}]}, "ground_state": {"method": "r²SCAN+U", "program": "dft", "energy_above_hull_meV_per_atom": 6}, "notes_on_the_results": {"notes": ["By their coarse meshes of k-points, the list's energies can be several meV off.", "The crystal lies 6 meV per atom above another structure of this formula, one built by analogy with a form of Ca₂Pt₃O₈, in space group R-3m.", "Spins are opposed in all of the Mn2–Mn2 pairs at 2.72 Å and in none of the Mn1–Mn2 pairs at 2.83 Å. The spins form (110) layers 1.3 to 2.3 Å apart, three up and three down.", "This is the lowest state found from 14 collinear starts. The list's distances and energies, per Mn, are from rougher runs with fewer k-points, on the structure relaxed from parallel spins. With the two compared states relaxed and with the full k-points, this state lies 2.7 meV per Mn below parallel spins. The list leaves out further states, from +5.7 up."]}}